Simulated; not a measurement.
{"formula": "Y4Mg3Pt2", "space_group": "P2/m", "property": "relaxed structure and formation energy", "method": {"name": "r²SCAN", "program": "dft", "known_error": "On alloys and other crystals with few anions or none in our tests, it missed measured formation enthalpies by 0.05 eV per atom and volumes by 1.5% on average. Its competing phases and elements may have used any of our builds. Put on one zero, their energies agreed within 0.13 meV per atom in nine of ten, but about one magnetic run in fifty ended in another state."}, "notes": ["A learned potential took the relaxation's first steps, and DFT finished it. No distortion of lower symmetry was looked for, except any that an order of spins or orbitals brings, so the crystal may be unstable against one.", "The values with spin–orbit coupling rest on a further run, with no atom moved. All the others leave it out.", "The hull is built from a list of measured and predicted phases of these elements, in the same method. Most of those were relaxed by a learned potential and then loosely by DFT, which in a few left the potential's cell as it was.", "In our tests the cohesive energies of 22 transition metals missed by 0.4 eV per atom on average, and a compound carries its elements' errors in proportion.", "The states at the Fermi level are averaged over about 0.1 eV.", "A label such as Y1 counts that element's sites, in the structure's order.", "The formation energy is relative to hcp Y (ferromagnetic in r²SCAN, unlike the real metal; the moments lower that metal by about 40 meV per Y atom), hcp Mg and fcc Pt.", "Our list of phases has no other structure of this formula, so none was compared."], "structure": {"cell": {"a": 7.559, "b": 3.728, "c": 8.422, "beta": 106.14}, "sites": [["Y", "2m", 0.0701, 0, 0.7149], ["Y", "2m", 0.3894, 0, 0.1705], ["Mg", "1b", 0, 0.5, 0], ["Mg", "2n", 0.3008, 0.5, 0.5121], ["Pt", "2n", 0.3275, 0.5, 0.8778]], "relaxed_in": "r²SCAN", "before_relaxation": {"source": "a calculated one, made by putting other elements into a structure from the Materials Project or the Crystallography Open Database and relaxing it with the learned potential PET-OMat", "space_group": "P2/m", "cell": {"a": 7.611, "b": 3.74, "c": 8.318, "beta": 105.75}, "sites": [["Y", "2m", 0.0696, 0, 0.7139], ["Y", "2m", 0.3903, 0, 0.1727], ["Mg", "1b", 0, 0.5, 0], ["Mg", "2n", 0.3008, 0.5, 0.5131], ["Pt", "2n", 0.3271, 0.5, 0.8785]]}}, "values": {"formation_energy_eV_per_atom": -0.67, "energy_above_hull_meV_per_atom": 46, "cohesive_energy_eV_per_atom": 4.33, "band_gap_eV": 0.0, "states_at_fermi_level_per_eV_per_atom": 0.69, "unenhanced_sommerfeld_coefficient_mJ_per_K2_per_mol_of_atoms": 1.63, "density_g_per_cm3": 5.96, "volume_Å3_per_atom": 25.33, "magnetic_order": "none", "formation_energy_with_spin_orbit_eV_per_atom": -0.661, "band_gap_with_spin_orbit_eV": 0.0, "states_at_fermi_level_with_spin_orbit_per_eV_per_atom": 0.7, "dimensions_of_bonding": 3, "is_polar": false, "nearest_neighbours_Å": {"Y–Pt": 2.77, "Mg–Pt": 2.93}, "neighbours": {"Y1": "2 Pt at 2.77 Å (85° apart), 6 Mg (2 at 3.20, 2 at 3.33 and 2 at 3.47 Å) and 1 Y at 3.48 Å", "Y2": "4 Pt (2 at 2.95 and 2 at 3.02 Å), 6 Mg (2 at 3.44, 2 at 3.55 and 2 at 3.64 Å) and 3 Y (1 at 3.70 and 2 at 3.73 Å)", "Mg1": "2 Pt at 2.93 Å and 8 Y (4 at 3.20 and 4 at 3.44 Å)", "Mg2": "1 Pt at 3.03 Å, 1 Mg at 3.07 Å and 8 Y at 3.33 to 3.64 Å", "Pt": "6 Y (2 at 2.77, 2 at 2.95 and 2 at 3.02 Å), 1 Pt at 2.84 Å and 2 Mg at 2.93 and 3.03 Å"}, "lowest_mixture_of_other_formulas": [{"formula": "Y5Mg4Pt2", "space_group": "Pbam", "share_of_atoms": 0.733, "formation_energy_eV_per_atom": -0.608, "structure_is_by_analogy": true}, {"formula": "YMgPt", "space_group": "Pnma", "share_of_atoms": 0.2, "formation_energy_eV_per_atom": -1.016, "structure_is_from": "our own calculations"}, {"formula": "Y2Pt", "space_group": "Pnma", "share_of_atoms": 0.067, "formation_energy_eV_per_atom": -0.998, "structure_is_from": "the Materials Project"}], "energy_above_that_mixture_meV_per_atom": 46}, "notes_on_the_results": {"notes": ["No lower state came from starting with parallel or opposed spins."]}, "run_times": {"relaxation_and_ground_state": ["r²SCAN single point, 2 runs (9 atoms): 13 s (150 k-points, light settings) and 20 s (36 k-points, spin-polarised) on 4 vCPUs (AMD EPYC).", "r²SCAN single point, 9 runs: from 8 s (9 atoms, 150 k-points, spin-polarised, light settings) to 19 s (18 atoms, 75 k-points, spin-polarised, light settings) on 16 vCPUs (AMD EPYC), summing to 1.7 min.", "r²SCAN relaxation (9 atoms, 168 k-points, 5 steps): 10 s on 16 vCPUs (AMD EPYC).", "r²SCAN single point with band energies (9 atoms, 192 k-points, bands at 288 k-points): 14 s on 16 vCPUs (AMD EPYC).", "r²SCAN single point with density of states (9 atoms, 80 k-points, 640-point k-mesh for the density of states): 9 s on 16 vCPUs (AMD EPYC).", "r²SCAN+SOC single point with density of states (9 atoms, 80 k-points, 640-point k-mesh for the density of states): 31 s on 16 vCPUs (AMD EPYC).", "Together these used 47 vCPU-minutes."]}}